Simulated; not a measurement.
{"formula": "AuGeSe", "space_group": "Pca2_1", "property": "Bader charges", "method": {"name": "r²SCAN, with Bader's analysis of the density", "program": "our DFT code", "known_error": "In our tests on over 100 crystals, our DFT code's and VASP's mean charges of an element differed by 0.01 e in the median, and by about 0.3 e at most, in perchlorates, where our DFT code's match a calculation with all the electrons."}, "notes": ["A Bader charge is not an oxidation state: in a salt it's usually smaller, and in an alloy it also counts how the atoms share the space.", "Our own script averages the atoms' charges, and gives any maximum of the density on a bond between two like atoms of a non-metal or metalloid to those atoms.", "Electrons between the atoms, as in an electride, count as an atom's unless the density has a maximum there.", "The values leave out spin–orbit coupling."], "structure": {"cell": {"a": 6.286, "b": 6.363, "c": 6.332}, "sites": [["Au", "4a", 0.0108, 0.2352, 0], ["Ge", "4a", 0.1096, 0.1321, 0.383], ["Se", "4a", 0.1142, 0.6383, 0.1047]], "relaxed_in": "r²SCAN", "starting_structure": "a calculated one from the Alexandria database"}, "values": {"mean_charges_e": {"Au": -0.27, "Ge": 0.69, "Se": -0.42}, "mean_basin_volumes_Å3": {"Au": 22.1, "Ge": 17.3, "Se": 23.9}}, "ground_state": {"method": "r²SCAN", "program": "our DFT code", "energy_above_hull_meV_per_atom": 38, "magnetic_order": "none"}, "run_times": {"this_property": ["Our DFT code, r²SCAN single point with Bader charges (12 atoms, 360 k-points): 23 s on 16 vCPUs (AMD EPYC)."]}}